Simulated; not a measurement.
{"formula": "V4GaPN2", "space_group": "P-6m2", "property": "plasma frequency and Fermi velocity", "method": {"name": "r²SCAN", "program": "The DFT code and BoltzTraP2 26.3.1", "known_error": "In our tests on 28 metals, its plasma frequencies missed the measured ones by 13% in the median and were mostly too high, most of all in the magnets Fe and FeSn, at 1.7 and 2.6 times the measured."}, "notes": ["BoltzTraP2 interpolated the bands from 528 irreducible k-points. The sums over the Fermi surface are at 300 K, without spin–orbit coupling, averaged over magnetic domains. The plasma frequency is Drude's, unscreened. All electrons are taken to have one mean free path λ, which isn't calculated. Correlations that make electrons heavier are left out.", "These are the figures of the magnetic order that is given, and can change much with that order.", "The remaining notes are on the crystal's structure and ground state.", "r²SCAN can give a metal moments that are too large, or that the real one lacks, and can choose the wrong order."], "caution": "The crystal's structure or ground state is in some doubt; see the notes after the results.", "structure": {"cell": {"a": 2.974, "c": 11.824}, "sites": [["V", "2g", 0, 0, 0.3585], ["V", "2h", "1/3", "2/3", 0.1787], ["Ga", "1a", 0, 0, 0], ["P", "1d", "1/3", "2/3", 0.5], ["N", "2i", "2/3", "1/3", 0.2635]], "relaxed_in": "r²SCAN", "starting_structure": "a calculated one from the Open Quantum Materials Database"}, "values": {"plasma_frequency_eV": 2.89, "rms_fermi_velocity_1e5_m_per_s": 2.39, "resistivity_times_mean_free_path_1e-16_ohm_m2": 15.6, "lowest_plasma_frequency_eV": 1.56, "highest_plasma_frequency_eV": 3.36, "resistivity_times_mean_free_path_along_best_axis_1e-16_ohm_m2": 11.6, "resistivity_times_mean_free_path_along_worst_axis_1e-16_ohm_m2": 47.9}, "ground_state": {"method": "r²SCAN", "program": "dft", "energy_above_hull_meV_per_atom": 101, "magnetic_order": "antiferromagnetic"}, "notes_on_the_results": {"notes": ["The plasma frequency is 3.36 eV in the ab plane and 1.56 along c, with a root mean square of 2.89. On their own k-mesh, these sums have 0.63 states per eV and atom at the Fermi level.", "The resistivity times λ is 11.6 × 10⁻¹⁶ Ω m² in the ab plane and 47.9 along c, with a harmonic mean of 15.6.", "The remaining notes are on the crystal's structure and ground state.", "In its magnetic order, a distortion shifts atoms by up to 0.01 Å, which is averaged out in the structure that is given."]}, "run_times": {"this_property": ["r²SCAN single point with band energies, 5 runs (16 atoms, 750 k-points, spin-polarised): from 44 s (bands at 84 k-points) to 3.0 min (bands at 320 k-points) on 16 vCPUs (Intel Xeon), summing to 8.7 min.", "BoltzTraP2, band interpolation and Boltzmann transport, 3 runs (16 atoms, 18 bands): from 7 s (84 irreducible k-points) to 7 s (528 irreducible k-points) on 4 vCPUs (Intel Xeon), summing to 21 s.", "Together these used 2.3 vCPU-hours."]}}